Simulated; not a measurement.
{"formula": "Sc5MgZn3", "space_group": "P6_3/mcm", "property": "relaxed structure and formation energy", "method": {"name": "r²SCAN", "program": "dft", "known_error": "On alloys and other crystals with few anions or none in our tests, it missed measured formation enthalpies by 0.05 eV per atom and volumes by 1.5% on average. Its competing phases and elements may have used any of our builds. Put on one zero, their energies agreed within 0.13 meV per atom in nine of ten, but about one magnetic run in fifty ended in another state."}, "notes": ["A learned potential took the relaxation's first steps, and DFT finished it. No distortion of lower symmetry was looked for, except any that an order of spins or orbitals brings, so the crystal may be unstable against one.", "The hull is built from a list of measured and predicted phases of these elements, in the same method. Most of those were relaxed by a learned potential and then loosely by DFT, which in a few left the potential's cell as it was.", "In our tests the cohesive energies of 22 transition metals missed by 0.4 eV per atom on average, and a compound carries its elements' errors in proportion.", "The states at the Fermi level are averaged over about 0.1 eV.", "A label such as Sc1 counts that element's sites, in the structure's order.", "The formation energy is relative to hcp Sc (ferromagnetic in r²SCAN, unlike the real metal; the moments lower that metal by about 40 meV per Sc atom), hcp Mg and hcp Zn.", "Our list of phases has no other structure of this formula, so none was compared."], "structure": {"cell": {"a": 8.283, "c": 6.104}, "sites": [["Sc", "4d", "1/3", "2/3", 0], ["Sc", "6g", 0.3225, 0, 0.25], ["Mg", "2b", 0, 0, 0], ["Zn", "6g", 0.6526, 0, 0.25]], "relaxed_in": "r²SCAN", "before_relaxation": {"source": "a calculated one from the Alexandria database", "space_group": "P6_3/mcm", "cell": {"a": 8.335, "c": 6.099}, "sites": [["Sc", "4d", "1/3", "2/3", 0], ["Sc", "6g", 0.3232, 0, 0.25], ["Mg", "2b", 0, 0, 0], ["Zn", "6g", 0.6533, 0, 0.25]]}}, "values": {"formation_energy_eV_per_atom": -0.244, "energy_above_hull_meV_per_atom": 46, "cohesive_energy_eV_per_atom": 3.16, "band_gap_eV": 0.0, "states_at_fermi_level_per_eV_per_atom": 0.95, "unenhanced_sommerfeld_coefficient_mJ_per_K2_per_mol_of_atoms": 2.24, "density_g_per_cm3": 4.08, "volume_Å3_per_atom": 20.15, "magnetic_order": "none", "dimensions_of_bonding": 3, "is_polar": false, "nearest_neighbours_Å": {"Sc–Zn": 2.73, "Mg–Mg": 3.05, "Sc–Sc": 3.05}, "neighbours": {"Sc1": "8 Sc (2 at 3.05 and 6 at 3.19 Å) and 6 Zn at 3.11 Å", "Sc2": "5 Zn (1 at 2.73, 2 at 2.78 and 2 at 3.06 Å), 2 Mg at 3.08 Å and 4 Sc at 3.19 Å", "Mg": "2 Mg at 3.05 Å, 6 Sc at 3.08 Å and 6 Zn at 3.26 Å", "Zn": "9 Sc at 2.73 to 3.11 Å and 2 Mg at 3.26 Å"}, "shortest_distances_of_other_pairs_Å": {"Zn–Zn": 3.96}, "lowest_mixture_of_other_formulas": [{"formula": "Sc2Zn", "space_group": "Pnma", "share_of_atoms": 0.556, "formation_energy_eV_per_atom": -0.295, "structure_is_from": "OQMD"}, {"formula": "ScZn", "space_group": "Pm-3m", "share_of_atoms": 0.296, "formation_energy_eV_per_atom": -0.407, "structure_is_from": "the Materials Project"}, {"formula": "ScMg3", "space_group": "P6_3/mmc", "share_of_atoms": 0.148, "formation_energy_eV_per_atom": -0.033, "structure_is_from": "the Materials Project"}], "energy_above_that_mixture_meV_per_atom": 46}, "notes_on_the_results": {"notes": ["No lower state came from starting with parallel or opposed spins."]}, "run_times": {"relaxation_and_ground_state": ["The learned potential PET-MAD, first guess at the structure, which DFT may not use (18 atoms): 15 s on 4 vCPUs (Intel Xeon).", "r²SCAN single point, 3 runs (18 atoms): from 24 s (150 k-points, light settings) to 83 s (36 k-points, spin-polarised) on 4 vCPUs (Intel Xeon), summing to 2.5 min.", "r²SCAN single point, 13 runs (spin-polarised, light settings): from 8 s to 30 s (both of those: 18 atoms, 150 k-points) on 16 vCPUs, summing to 3.8 min.", "r²SCAN relaxation (18 atoms, 150 k-points, 5 steps): 10 s on 16 vCPUs (AMD EPYC).", "r²SCAN single point with band energies (18 atoms, 175 k-points, bands at 78 k-points): 12 s on 16 vCPUs (AMD EPYC).", "Together these used 78 vCPU-minutes."]}}